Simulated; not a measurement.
{"formula": "Nb3B3C", "space_group": "Cmcm", "property": "dilute substitutional solute", "of": {"solute": "Zr", "on_the_site_of": "Nb"}, "method": {"name": "r²SCAN supercell, relaxed in a fixed cell and corrected for its strain", "program": "dft", "known_error": "In pure non-magnetic metals, plain r²SCAN missed 22 measured heats of solution by 0.13 eV on average and up to 0.5, 32 changes of volume by 0.6 Å³ and up to 3.8, with transition metals' the worst, and 18 bindings with a vacancy by 0.07 eV and up to 0.2, and all three heats at saturation were 0.3 to 0.7 eV too high; no compound was checked."}, "notes": ["One atom of Zr took the place of one of Nb in a supercell of 126 atoms that repeats every 9.4 Å, and the atoms were relaxed in the fixed cell. Each of three unlike sites was calculated.", "An element's sites are numbered in the order in which the structure lists them."], "values": {"replaces": "Nb", "site": ["Nb", "4c", 0, 0.7126, 0.25], "heat_of_solution_from_its_element_eV": -1.98, "chemical_potential_of_the_replaced_atom_for_that_heat_from_its_element_eV": -1.38, "heat_of_solution_at_saturation_eV": 0.26, "change_of_volume_Å3_per_solute_atom": 3.3}, "structure": {"cell": {"a": 3.265, "b": 28.697, "c": 3.131}, "sites": [["Nb", "4c", 0, 0.0468, 0.25], ["Nb", "4c", 0, 0.7126, 0.25], ["Nb", "4c", 0, 0.862, 0.25], ["B", "4c", 0, 0.421, 0.25], ["B", "4c", 0, 0.4845, 0.25], ["B", "4c", 0, 0.6124, 0.25], ["C", "4c", 0, 0.7877, 0.25]], "relaxed_in": "r²SCAN", "starting_structure": "a measured one from the Crystallography Open Database"}, "ground_state": {"method": "r²SCAN", "program": "dft", "energy_above_hull_meV_per_atom": 2, "magnetic_order": "none"}, "notes_on_the_results": {"notes": ["Its heat of solution on Nb2 is −1.98 eV, counted from ω-Zr (space group P6/mmm, lower in r²SCAN than its usual form), so dissolving it gives off heat. That is for the growth of the host that favours the solute most, with a chemical potential, counted from the element at 0 K, of −1.38 eV for Nb, in equilibrium with elemental C, solid Nb₂B₃ from the Materials Project and solid Nb₇B₆C₃ from the Materials Project. The heat would be −1.90 eV on Nb1 and −1.20 eV on Nb3. At saturation the heat on Nb2 is 0.26 eV, with chemical potentials, counted from the elements at 0 K, of −2.06 eV for Zr and −1.20 eV for Nb, in equilibrium with solid Nb₂B₃ from the Materials Project, solid Nb₃B₄ from the Materials Project and solid ZrB₂ from the Materials Project. The higher the heat at saturation, the less dissolves there. The other elements' sites weren't calculated, and may be cheaper.", "With the Zr on Nb2, relaxing moves the nearest atoms: 5 C by 0.04 Å outwards. The Zr ends 0.05 Å off the site, and as nearest neighbours has 5 C at 2.23 to 2.30 Å. By the cell's stress and the host's bulk modulus, each atom of Zr would swell the crystal by 3.3 Å³, or 32% of a mean atom's volume. The Zr has next to no moment.", "On Nb1 the Zr would change the volume by +3.2 Å³, and has 12 B at 2.44 to 2.51 Å. On Nb3 it would change the volume by +3.9 Å³, and has 1 C at 2.17 Å and 6 B at 2.42 Å.", "No site between the atoms was calculated. Each cell was relaxed again after the Zr had been pushed 0.3 Å off its place, so that no symmetry could hold it. That gained no more than 0.02 eV. A lower form may still have been missed. Zero-point motion and the entropy of vibrations are left out."]}, "run_times": {"this_property": ["Choice of a supercell, 2 runs: 1 to 2 s each on 16 vCPUs (Intel Xeon).", "r²SCAN single point, 9 runs: from 36 s (14 atoms, 1,080 k-points) to 3.4 min (126 atoms, 120 k-points) on 16 vCPUs (AMD EPYC), summing to 16 min.", "r²SCAN relaxation in a fixed cell, 9 runs (126 atoms, 15 k-points): from 47 s to 2.2 min (both of those: 5 steps) on 16 vCPUs (AMD EPYC), summing to 13 min.", "Together these used 7.7 vCPU-hours.", "Its runs, timed or not, include those on the perfect crystal, but not any shared ones behind its elements' energies and its competing phases."]}}